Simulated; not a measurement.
{"formula": "SrIrGe2", "space_group": "Cmcm", "property": "Mössbauer parameters", "of": {"nucleus": "193Ir"}, "method": {"name": "r²SCAN", "program": "dft", "known_error": "These runs use's own PAW data, which differ from the ground state's."}, "notes": ["Spin–orbit coupling is left out, which can move the gradients at and beside Ir. In our tests it moved some heavy elements' by next to nothing, and Bi's in Bi₂Se₃ by over half.", "Where the asymmetry is near 1, the signs and Vzz's axis say little."], "values": {"sites": {"Ir": {"isomer_shift_mm_per_s": 0.63, "quadrupole_splitting_mm_per_s": 1.18, "Vzz_1e21_V_per_m2": 6.75, "asymmetry": 0.91, "Vzz_axis": "along c"}}}, "structure": {"cell": {"a": 4.543, "b": 17.437, "c": 4.3}, "sites": [["Sr", "4c", 0, 0.1063, 0.25], ["Ir", "4c", 0, 0.3187, 0.25], ["Ge", "4c", 0, 0.4577, 0.25], ["Ge", "4c", 0, 0.7521, 0.25]], "relaxed_in": "r²SCAN", "starting_structure": "a calculated one from the Alexandria database"}, "ground_state": {"method": "r²SCAN", "program": "dft", "energy_above_hull_meV_per_atom": 10, "magnetic_order": "none"}, "notes_on_the_results": {"notes": ["The parameters are for atoms at rest. Velocities are for the γ ray of 73 keV. The splitting has the sign of eQVzz, for the ground level's tabulated quadrupole moment Q of +751 mb (Stone, IAEA, INDC(NDS)-0833, 2021).", "By Löwdin's projections in the DFT code, Ir's d orbitals hold 8.12 electrons, and dxy + dx²−y² − (dxz + dyz)/2 − dz² is 0.00, with z along the axis of Vzz. These counts move charge from anions to cations, so they compare only between sites with like neighbours, and to about 0.03 electron. A positive imbalance makes Vzz more positive, but uneven p orbitals, which aren't counted, often outweigh it.", "The isomer shift is against Ir metal, from the density at the nucleus by a straight line that is fitted to the measured shifts of 7 sites. So few sites make the known error itself unsure, and five of them are complex ions, which we calculated in salts of our own choice."]}, "run_times": {"this_property": ["r²SCAN single point with electric field gradients (8 atoms, 2,376 k-points): 56 s on 4 vCPUs (Intel Xeon).", "r²SCAN single point with electric field gradients on a coarser k-mesh as a check (8 atoms, 1,188 k-points): 2.2 min on 4 vCPUs (Intel Xeon).", "r²SCAN single point (8 atoms, 512 k-points): 32 s on 4 vCPUs (AMD EPYC).", "Together these used 15 vCPU-minutes."]}}